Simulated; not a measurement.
{"material": "amorphous Tm₀.₈Y₀.₂O₁.₅ on GaN", "family": "amorphous insulators on GaN and silicon carbide", "design": {"channel": "GaN", "host": "Tm", "guest": "Y", "share": 0.2, "nitrogen": 0}, "what": "one periodic stack of amorphous Tm₀.₈Y₀.₂O₁.₅ and GaN(0001), with two interfaces", "formula": "Ga120Tm32Y8H18N120O69", "method": "Quenched from the melt with the learned potential PET-MAD, and partly relaxed in r²SCAN (our DFT code) with the channel's inner planes held. The barriers use this stack's line-up, HSE06 edges for the channel, and dielectric-dependent PBE0 edges for the vibrating glass. The channel is two mirrored halves, whose backs are capped with hydrogen and face each other across a gap.", "check_against_measurements": {"summary": "Barriers for holes were compared with 18 photoemission values from three groups, mostly of simple oxides on GaN. A change of insulator within one group's values was 0.63 eV off, against 1.03 eV for predicting no change, but among the metal oxides alone it was hardly better than predicting no change. Barriers for electrons failed the same check (1.6 eV off, no better than no change), and oxynitrides, the interface's own dipole and the other properties are unchecked.", "properties": {"barrier for holes": {"bar": "missed, with an error in a change of 0.63 eV, where 0.5 was allowed and predicting no change gives 1.03", "least_change_taken_as_resolved": "0.65 eV"}}, "failed": {"barrier for electrons": "an error in a change of 1.63 eV, against a bar of 0.50 and 1.60 for predicting no change"}}, "known_limit": "Against 12 measured cases on GaN and SiC, ten of this method's conduction edges were within about 0.8 eV, as often high as low. MgO's was about 3 eV too low, and that of an oxide of Al and Ti 1.5 eV too high. So a change in the barrier for electrons between insulators was no better than predicting none. Where our DFT code holds a lanthanide's 4f shell in the core, it uses pslibrary's PAW files with an added f projector. That projector was set by agreement with VASP, so a repeat in VASP isn't wholly independent.", "caveats": ["The learned potential treated Tm as Lu. DFT has Tm with its 4f shell in the core, so the edges leave out any 4f levels.", "By our own rule, a cell is partly crystallised if its cations' strongest Bragg peak is over half a perfect crystal's. Glassy ones have 0.15 to 0.4 of it, and some lie between.", "The hybrid's gaps of these glasses can miss those of real films by about 2 eV either way. Silica's is 9.9 eV against a measured 8.9 (Afanas'ev and Stesmans, 2000), and MgO's barriers on GaN are 2.3 eV for holes and 0.1 for electrons, against a measured 1.2 and 2.8 (Supardan and colleagues, 2019)."], "quench_ps": 13.8, "partly_crystallised": false, "strongest_bragg_peak_of_the_cations": 0.482, "barriers_ev": {"electrons": 1.427, "holes": 1.117}, "r2scan_gap_at_one_k_point_ev": 2.393, "largest_force_left_ev_angstrom": 0.098, "structure_from_learned_potential": {"lattice_angstrom": [[9.567, 5.524, 0.0], [-9.567, 5.524, 0.0], [0.0, 0.0, 45.106]], "sites_fractional": [["Ga", 0.9986, 0.5039, 0.6221], ["Ga", 0.1676, 0.8339, 0.6216], ["Ga", 0.9928, 0.9945, 0.6125], ["Ga", 0.1553, 0.3228, 0.62], ["Ga", 0.3271, 0.6636, 0.6231], ["Ga", 0.3282, 0.162, 0.6234], ["Ga", 0.4828, 0.4901, 0.6222], ["Ga", 0.6564, 0.8221, 0.6243], ["Ga", 0.5, 0.0012, 0.622], ["Ga", 0.6641, 0.3334, 0.6223], ["Ga", 0.8203, 0.6594, 0.6239], ["Ga", 0.8309, 0.1693, 0.6217], ["N", 0.1647, 0.6675, 0.6072], ["N", 0.3327, 0.0002, 0.6076], ["N", 0.1632, 0.1598, 0.606], ["N", 0.3205, 0.4945, 0.6072], ["N", 0.4963, 0.8306, 0.6086], ["N", 0.4931, 0.3286, 0.6084], ["N", 0.6559, 0.6588, 0.6083], ["N", 0.8245, 0.9949, 0.6085], ["N", 0.664, 0.1669, 0.6072], ["N", 0.8297, 0.5007, 0.6079], ["N", 0.9928, 0.8262, 0.6084], ["N", 0.9949, 0.3345, 0.6071], ["Ga", 0.1669, 0.6662, 0.5645], ["Ga", 0.3339, 0.0005, 0.5646], ["Ga", 0.169, 0.1679, 0.5629], ["Ga", 0.3323, 0.5003, 0.5644], ["Ga", 0.4992, 0.8328, 0.5652], ["Ga", 0.4995, 0.3329, 0.565], ["Ga", 0.6654, 0.6656, 0.5651], ["Ga", 0.8293, 0.9993, 0.5638], ["Ga", 0.6659, 0.167, 0.5645], ["Ga", 0.8328, 0.4999, 0.5648], ["Ga", 0.9992, 0.8295, 0.5638], ["Ga", 0.9993, 0.3341, 0.5643], ["N", 0.0, 0.5, 0.5503], ["N", 0.1667, 0.8333, 0.5503], ["N", 0.0, 0.0, 0.5503], ["N", 0.1667, 0.3333, 0.5503], ["N", 0.3333, 0.6667, 0.5503], ["N", 0.3333, 0.1667, 0.5503], ["N", 0.5, 0.5, 0.5503], ["N", 0.6667, 0.8333, 0.5503], ["N", 0.5, 0.0, 0.5503], ["N", 0.6667, 0.3333, 0.5503], ["N", 0.8333, 0.6667, 0.5503], ["N", 0.8333, 0.1667, 0.5503], ["Ga", 0.0, 0.5, 0.5069], ["Ga", 0.1667, 0.8333, 0.5069], ["Ga", 0.0, 0.0, 0.5069], ["Ga", 0.1667, 0.3333, 0.5069], ["Ga", 0.3333, 0.6667, 0.5069], ["Ga", 0.3333, 0.1667, 0.5069], ["Ga", 0.5, 0.5, 0.5069], ["Ga", 0.6667, 0.8333, 0.5069], ["Ga", 0.5, 0.0, 0.5069], ["Ga", 0.6667, 0.3333, 0.5069], ["Ga", 0.8333, 0.6667, 0.5069], ["Ga", 0.8333, 0.1667, 0.5069], ["N", 0.1667, 0.6667, 0.4927], ["N", 0.3333, 1.0, 0.4927], ["N", 0.1667, 0.1667, 0.4927], ["N", 0.3333, 0.5, 0.4927], ["N", 0.5, 0.8333, 0.4927], ["N", 0.5, 0.3333, 0.4927], ["N", 0.6667, 0.6667, 0.4927], ["N", 0.8333, 1.0, 0.4927], ["N", 0.6667, 0.1667, 0.4927], ["N", 0.8333, 0.5, 0.4927], ["N", 0.0, 0.8333, 0.4927], ["N", 1.0, 0.3333, 0.4927], ["Ga", 0.1667, 0.6667, 0.4493], ["Ga", 0.3333, 1.0, 0.4493], ["Ga", 0.1667, 0.1667, 0.4493], ["Ga", 0.3333, 0.5, 0.4493], ["Ga", 0.5, 0.8333, 0.4493], ["Ga", 0.5, 0.3333, 0.4493], ["Ga", 0.6667, 0.6667, 0.4493], ["Ga", 0.8333, 1.0, 0.4493], ["Ga", 0.6667, 0.1667, 0.4493], ["Ga", 0.8333, 0.5, 0.4493], ["Ga", 0.0, 0.8333, 0.4493], ["Ga", 1.0, 0.3333, 0.4493], ["N", 0.0, 0.5, 0.4351], ["N", 0.1667, 0.8333, 0.4351], ["N", 0.0, 0.0, 0.4351], ["N", 0.1667, 0.3333, 0.4351], ["N", 0.3333, 0.6667, 0.4351], ["N", 0.3333, 0.1667, 0.4351], ["N", 0.5, 0.5, 0.4351], ["N", 0.6667, 0.8333, 0.4351], ["N", 0.5, 0.0, 0.4351], ["N", 0.6667, 0.3333, 0.4351], ["N", 0.8333, 0.6667, 0.4351], ["N", 0.8333, 0.1667, 0.4351], ["Ga", 0.0, 0.5, 0.3917], ["Ga", 0.1667, 0.8333, 0.3917], ["Ga", 0.0, 0.0, 0.3917], ["Ga", 0.1667, 0.3333, 0.3917], ["Ga", 0.3333, 0.6667, 0.3917], ["Ga", 0.3333, 0.1667, 0.3917], ["Ga", 0.5, 0.5, 0.3917], ["Ga", 0.6667, 0.8333, 0.3917], ["Ga", 0.5, 0.0, 0.3917], ["Ga", 0.6667, 0.3333, 0.3917], ["Ga", 0.8333, 0.6667, 0.3917], ["Ga", 0.8333, 0.1667, 0.3917], ["N", 0.1667, 0.6667, 0.3775], ["N", 0.3333, 1.0, 0.3775], ["N", 0.1667, 0.1667, 0.3775], ["N", 0.3333, 0.5, 0.3775], ["N", 0.5, 0.8333, 0.3775], ["N", 0.5, 0.3333, 0.3775], ["N", 0.6667, 0.6667, 0.3775], ["N", 0.8333, 1.0, 0.3775], ["N", 0.6667, 0.1667, 0.3775], ["N", 0.8333, 0.5, 0.3775], ["N", 0.0, 0.8333, 0.3775], ["N", 1.0, 0.3333, 0.3775], ["H", 0.3333, 1.0, 0.3549], ["H", 0.1667, 0.1667, 0.3549], ["H", 0.3333, 0.5, 0.3549], ["H", 0.5, 0.8333, 0.3549], ["H", 0.6667, 0.6667, 0.3549], ["H", 0.6667, 0.1667, 0.3549], ["H", 0.8333, 0.5, 0.3549], ["H", 0.0, 0.8333, 0.3549], ["H", 1.0, 0.3333, 0.3549], ["Ga", 0.0083, 0.5134, 0.9994], ["Ga", 0.1723, 0.8442, 0.9991], ["Ga", 0.0002, 0.001, 0.0005], ["Ga", 0.1678, 0.3377, 0.0092], ["Ga", 0.3352, 0.6714, 0.0011], ["Ga", 0.3357, 0.1744, 0.0001], ["Ga", 0.5056, 0.4985, 0.0008], ["Ga", 0.6697, 0.8351, 0.9999], ["Ga", 0.5029, 0.0042, 0.9976], ["Ga", 0.6753, 0.334, 0.9991], ["Ga", 0.8338, 0.6643, 0.0], ["Ga", 0.8338, 0.1653, 0.9983], ["N", 0.1726, 0.6766, 0.0149], ["N", 0.3393, 0.0089, 0.0139], ["N", 0.1661, 0.1687, 0.0153], ["N", 0.3378, 0.5031, 0.0147], ["N", 0.5036, 0.838, 0.0136], ["N", 0.5063, 0.3338, 0.0144], ["N", 0.6682, 0.6686, 0.0147], ["N", 0.8348, 0.0015, 0.0143], ["N", 0.6696, 0.166, 0.0138], ["N", 0.8384, 0.502, 0.0148], ["N", 0.0012, 0.8349, 0.0138], ["N", 0.9997, 0.3378, 0.0136], ["Ga", 0.1671, 0.6682, 0.0576], ["Ga", 0.3347, 0.0008, 0.0571], ["Ga", 0.1667, 0.1646, 0.0589], ["Ga", 0.3364, 0.5028, 0.0588], ["Ga", 0.5013, 0.8352, 0.0571], ["Ga", 0.5014, 0.333, 0.0574], ["Ga", 0.6676, 0.6675, 0.0576], ["Ga", 0.8332, 0.0003, 0.0574], ["Ga", 0.6664, 0.1662, 0.0569], ["Ga", 0.8336, 0.5001, 0.0575], ["Ga", 0.0002, 0.8328, 0.0572], ["Ga", 0.9968, 0.3336, 0.0581], ["N", 0.0, 0.5, 0.0718], ["N", 0.1667, 0.8333, 0.0718], ["N", 0.0, 0.0, 0.0718], ["N", 0.1667, 0.3333, 0.0718], ["N", 0.3333, 0.6667, 0.0718], ["N", 0.3333, 0.1667, 0.0718], ["N", 0.5, 0.5, 0.0718], ["N", 0.6667, 0.8333, 0.0718], ["N", 0.5, 0.0, 0.0718], ["N", 0.6667, 0.3333, 0.0718], ["N", 0.8333, 0.6667, 0.0718], ["N", 0.8333, 0.1667, 0.0718], ["Ga", 0.0, 0.5, 0.1152], ["Ga", 0.1667, 0.8333, 0.1152], ["Ga", 0.0, 0.0, 0.1152], ["Ga", 0.1667, 0.3333, 0.1152], ["Ga", 0.3333, 0.6667, 0.1152], ["Ga", 0.3333, 0.1667, 0.1152], ["Ga", 0.5, 0.5, 0.1152], ["Ga", 0.6667, 0.8333, 0.1152], ["Ga", 0.5, 0.0, 0.1152], ["Ga", 0.6667, 0.3333, 0.1152], ["Ga", 0.8333, 0.6667, 0.1152], ["Ga", 0.8333, 0.1667, 0.1152], ["N", 0.1667, 0.6667, 0.1294], ["N", 0.3333, 1.0, 0.1294], ["N", 0.1667, 0.1667, 0.1294], ["N", 0.3333, 0.5, 0.1294], ["N", 0.5, 0.8333, 0.1294], ["N", 0.5, 0.3333, 0.1294], ["N", 0.6667, 0.6667, 0.1294], ["N", 0.8333, 1.0, 0.1294], ["N", 0.6667, 0.1667, 0.1294], ["N", 0.8333, 0.5, 0.1294], ["N", 0.0, 0.8333, 0.1294], ["N", 1.0, 0.3333, 0.1294], ["Ga", 0.1667, 0.6667, 0.1727], ["Ga", 0.3333, 1.0, 0.1727], ["Ga", 0.1667, 0.1667, 0.1727], ["Ga", 0.3333, 0.5, 0.1727], ["Ga", 0.5, 0.8333, 0.1727], ["Ga", 0.5, 0.3333, 0.1727], ["Ga", 0.6667, 0.6667, 0.1727], ["Ga", 0.8333, 1.0, 0.1727], ["Ga", 0.6667, 0.1667, 0.1727], ["Ga", 0.8333, 0.5, 0.1727], ["Ga", 0.0, 0.8333, 0.1727], ["Ga", 1.0, 0.3333, 0.1727], ["N", 0.0, 0.5, 0.1869], ["N", 0.1667, 0.8333, 0.1869], ["N", 0.0, 0.0, 0.1869], ["N", 0.1667, 0.3333, 0.1869], ["N", 0.3333, 0.6667, 0.1869], ["N", 0.3333, 0.1667, 0.1869], ["N", 0.5, 0.5, 0.1869], ["N", 0.6667, 0.8333, 0.1869], ["N", 0.5, 0.0, 0.1869], ["N", 0.6667, 0.3333, 0.1869], ["N", 0.8333, 0.6667, 0.1869], ["N", 0.8333, 0.1667, 0.1869], ["Ga", 0.0, 0.5, 0.2303], ["Ga", 0.1667, 0.8333, 0.2303], ["Ga", 0.0, 0.0, 0.2303], ["Ga", 0.1667, 0.3333, 0.2303], ["Ga", 0.3333, 0.6667, 0.2303], ["Ga", 0.3333, 0.1667, 0.2303], ["Ga", 0.5, 0.5, 0.2303], ["Ga", 0.6667, 0.8333, 0.2303], ["Ga", 0.5, 0.0, 0.2303], ["Ga", 0.6667, 0.3333, 0.2303], ["Ga", 0.8333, 0.6667, 0.2303], ["Ga", 0.8333, 0.1667, 0.2303], ["N", 0.1667, 0.6667, 0.2445], ["N", 0.3333, 1.0, 0.2445], ["N", 0.1667, 0.1667, 0.2445], ["N", 0.3333, 0.5, 0.2445], ["N", 0.5, 0.8333, 0.2445], ["N", 0.5, 0.3333, 0.2445], ["N", 0.6667, 0.6667, 0.2445], ["N", 0.8333, 1.0, 0.2445], ["N", 0.6667, 0.1667, 0.2445], ["N", 0.8333, 0.5, 0.2445], ["N", 0.0, 0.8333, 0.2445], ["N", 1.0, 0.3333, 0.2445], ["H", 0.3333, 1.0, 0.2671], ["H", 0.1667, 0.1667, 0.2671], ["H", 0.3333, 0.5, 0.2671], ["H", 0.5, 0.8333, 0.2671], ["H", 0.6667, 0.6667, 0.2671], ["H", 0.6667, 0.1667, 0.2671], ["H", 0.8333, 0.5, 0.2671], ["H", 0.0, 0.8333, 0.2671], ["H", 1.0, 0.3333, 0.2671], ["O", 0.8402, 0.1642, 0.9578], ["Y", 0.2305, 0.4527, 0.6865], ["O", 0.6733, 0.8317, 0.9582], ["O", 0.0409, 0.5388, 0.9595], ["O", 0.8615, 0.4566, 0.8438], ["O", 0.7807, 0.1328, 0.7733], ["O", 0.3403, 0.6678, 0.9604], ["Tm", 0.3248, 0.7877, 0.8008], ["Tm", 0.171, 0.9541, 0.8732], ["O", 0.6692, 0.3382, 0.6628], ["Tm", 0.8465, 0.8265, 0.8672], ["Y", 0.9966, 0.6984, 0.6887], ["Tm", 0.4825, 0.705, 0.748], ["O", 0.2877, 0.9051, 0.9007], ["O", 0.1473, 0.3058, 0.7783], ["O", 0.9315, 0.997, 0.7775], ["O", 0.6788, 0.6688, 0.9059], ["O", 0.7771, 0.5945, 0.7901], ["O", 0.3057, 0.1463, 0.6643], ["O", 0.8047, 0.6633, 0.665], ["O", 0.8141, 0.4699, 0.9039], ["Tm", 0.0752, 0.565, 0.7477], ["O", 0.1656, 0.6452, 0.8323], ["Tm", 0.6826, 0.4603, 0.7513], ["O", 0.8366, 0.9678, 0.9002], ["O", 0.2464, 0.1224, 0.7718], ["O", 0.521, 0.3707, 0.7183], ["Y", 0.1115, 0.1333, 0.8094], ["Tm", 0.4954, 0.1993, 0.6898], ["O", 0.945, 0.0108, 0.8422], ["Tm", 0.6887, 0.9977, 0.6875], ["O", 0.0024, 0.0121, 0.9596], ["Y", 0.8471, 0.3473, 0.6895], ["O", 0.985, 0.8061, 0.8998], ["O", 0.6251, 0.2625, 0.7713], ["O", 0.3862, 0.0275, 0.7202], ["O", 0.7788, 0.1351, 0.8356], ["Tm", 0.495, 0.6496, 0.9378], ["Y", 0.753, 0.967, 0.808], ["Tm", 0.1937, 0.4626, 0.8779], ["Tm", 0.685, 0.3031, 0.8726], ["O", 0.5091, 0.0099, 0.663], ["O", 0.6493, 0.8062, 0.6653], ["O", 0.0957, 0.3063, 0.8438], ["O", 0.0003, 0.5221, 0.6626], ["O", 0.4993, 0.7875, 0.9035], ["O", 0.4791, 0.4015, 0.7827], ["Y", 0.5924, 0.5603, 0.8147], ["Tm", 0.5739, 0.0564, 0.7515], ["O", 0.2801, 0.618, 0.7722], ["O", 0.2149, 0.1255, 0.9015], ["Tm", 0.3687, 0.0696, 0.9334], ["O", 0.7064, 0.3425, 0.9592], ["O", 0.3136, 0.6591, 0.664], ["O", 0.1255, 0.7559, 0.7781], ["Tm", 0.6596, 0.4726, 0.9332], ["Y", 0.8992, 0.359, 0.9327], ["Tm", 0.3309, 0.3306, 0.747], ["Tm", 0.5214, 0.6541, 0.8727], ["O", 0.519, 0.869, 0.7203], ["O", 0.8715, 0.0267, 0.7142], ["O", 0.7567, 0.1853, 0.8977], ["O", 0.5057, 0.0119, 0.9562], ["Tm", 0.4354, 0.1858, 0.7999], ["O", 0.3931, 0.987, 0.7824], ["O", 0.0343, 0.3888, 0.7197], ["Tm", 0.6068, 0.6044, 0.6881], ["O", 0.31, 0.1927, 0.9603], ["O", 0.4391, 0.4765, 0.6618], ["O", 0.9979, 0.7785, 0.8446], ["O", 0.8297, 0.1717, 0.6618], ["O", 0.1623, 0.2298, 0.7177], ["Tm", 0.8623, 0.8289, 0.9351], ["O", 0.1734, 0.8425, 0.6619], ["O", 0.381, 0.5237, 0.7218], ["O", 0.8734, 0.5293, 0.7246], ["Tm", 0.3429, 0.8419, 0.6883], ["O", 0.5133, 0.2645, 0.9036], ["Tm", 0.7752, 0.2837, 0.8063], ["O", 0.3623, 0.5511, 0.8385], ["Tm", 0.9739, 0.2026, 0.7466], ["O", 0.2796, 0.1369, 0.8392], ["O", 0.5449, 0.8455, 0.7861], ["O", 0.5073, 0.49, 0.9605], ["Tm", 0.8688, 0.8699, 0.7398], ["O", 0.0436, 0.9008, 0.7158], ["Tm", 0.9119, 0.1527, 0.8718], ["Tm", 0.2149, 0.9352, 0.7487], ["O", 0.5711, 0.4715, 0.8566], ["O", 0.6762, 0.1701, 0.7124], ["Tm", 0.3863, 0.3024, 0.8749], ["O", 0.5838, 0.2268, 0.8322], ["O", 0.1968, 0.8754, 0.9591], ["O", 0.6729, 0.767, 0.8378], ["O", 0.6704, 0.6871, 0.7349], ["Tm", 0.9712, 0.6327, 0.8101], ["Tm", 0.1392, 0.1909, 0.9361], ["Tm", 0.9759, 0.6158, 0.8772], ["O", 0.3673, 0.4684, 0.8997], ["Tm", 0.1077, 0.0943, 0.6845], ["O", 0.9747, 0.4484, 0.7877], ["Tm", 0.1697, 0.4666, 0.8092], ["Tm", 0.2156, 0.7243, 0.9346], ["O", 0.8166, 0.6504, 0.9597], ["Y", 0.6661, 0.9963, 0.9273], ["O", 0.1143, 0.5746, 0.8996], ["O", 0.1772, 0.7365, 0.7189], ["O", 0.0562, 0.2944, 0.9077], ["O", 0.122, 0.2671, 0.659]]}, "structure_after_r2scan": {"lattice_angstrom": [[9.567, 5.524, 0.0], [-9.567, 5.524, 0.0], [0.0, 0.0, 45.106]], "sites_fractional": [["Ga", 0.0007, 0.5031, 0.6223], ["Ga", 0.1702, 0.8335, 0.6221], ["Ga", 0.9946, 0.995, 0.6124], ["Ga", 0.1566, 0.3199, 0.6206], ["Ga", 0.3283, 0.6619, 0.6234], ["Ga", 0.3318, 0.1616, 0.6234], ["Ga", 0.4853, 0.4895, 0.6221], ["Ga", 0.6581, 0.8204, 0.6247], ["Ga", 0.5023, 0.0, 0.6223], ["Ga", 0.6672, 0.3333, 0.6225], ["Ga", 0.8235, 0.6588, 0.6242], ["Ga", 0.8322, 0.1683, 0.6219], ["N", 0.1666, 0.6671, 0.6074], ["N", 0.3349, 0.9991, 0.6077], ["N", 0.1662, 0.1591, 0.606], ["N", 0.3218, 0.4928, 0.6075], ["N", 0.4977, 0.8289, 0.6088], ["N", 0.4962, 0.3284, 0.6084], ["N", 0.6586, 0.6578, 0.6085], ["N", 0.8257, 0.994, 0.6084], ["N", 0.6658, 0.1662, 0.6073], ["N", 0.8323, 0.5005, 0.6079], ["N", 0.9951, 0.8263, 0.6087], ["N", 0.9972, 0.3334, 0.6074], ["Ga", 0.1672, 0.6663, 0.5647], ["Ga", 0.3342, 0.0004, 0.5648], ["Ga", 0.1695, 0.1681, 0.563], ["Ga", 0.3322, 0.5001, 0.5647], ["Ga", 0.4993, 0.8326, 0.5654], ["Ga", 0.5, 0.3329, 0.5651], ["Ga", 0.6656, 0.6654, 0.5653], ["Ga", 0.8291, 0.9992, 0.564], ["Ga", 0.666, 0.1669, 0.5646], ["Ga", 0.8331, 0.4998, 0.565], ["Ga", 0.9994, 0.8292, 0.5641], ["Ga", 0.9997, 0.3342, 0.5645], ["N", 0.0, 0.5, 0.5503], ["N", 0.1667, 0.8333, 0.5503], ["N", 0.0, 0.0, 0.5503], ["N", 0.1667, 0.3333, 0.5503], ["N", 0.3333, 0.6667, 0.5503], ["N", 0.3333, 0.1667, 0.5503], ["N", 0.5, 0.5, 0.5503], ["N", 0.6667, 0.8333, 0.5503], ["N", 0.5, 0.0, 0.5503], ["N", 0.6667, 0.3333, 0.5503], ["N", 0.8333, 0.6667, 0.5503], ["N", 0.8333, 0.1667, 0.5503], ["Ga", 0.0, 0.5, 0.5069], ["Ga", 0.1667, 0.8333, 0.5069], ["Ga", 0.0, 0.0, 0.5069], ["Ga", 0.1667, 0.3333, 0.5069], ["Ga", 0.3333, 0.6667, 0.5069], ["Ga", 0.3333, 0.1667, 0.5069], ["Ga", 0.5, 0.5, 0.5069], ["Ga", 0.6667, 0.8333, 0.5069], ["Ga", 0.5, 0.0, 0.5069], ["Ga", 0.6667, 0.3333, 0.5069], ["Ga", 0.8333, 0.6667, 0.5069], ["Ga", 0.8333, 0.1667, 0.5069], ["N", 0.1667, 0.6667, 0.4927], ["N", 0.3333, 1.0, 0.4927], ["N", 0.1667, 0.1667, 0.4927], ["N", 0.3333, 0.5, 0.4927], ["N", 0.5, 0.8333, 0.4927], ["N", 0.5, 0.3333, 0.4927], ["N", 0.6667, 0.6667, 0.4927], ["N", 0.8333, 1.0, 0.4927], ["N", 0.6667, 0.1667, 0.4927], ["N", 0.8333, 0.5, 0.4927], ["N", 0.0, 0.8333, 0.4927], ["N", 1.0, 0.3333, 0.4927], ["Ga", 0.1667, 0.6667, 0.4493], ["Ga", 0.3333, 1.0, 0.4493], ["Ga", 0.1667, 0.1667, 0.4493], ["Ga", 0.3333, 0.5, 0.4493], ["Ga", 0.5, 0.8333, 0.4493], ["Ga", 0.5, 0.3333, 0.4493], ["Ga", 0.6667, 0.6667, 0.4493], ["Ga", 0.8333, 1.0, 0.4493], ["Ga", 0.6667, 0.1667, 0.4493], ["Ga", 0.8333, 0.5, 0.4493], ["Ga", 0.0, 0.8333, 0.4493], ["Ga", 1.0, 0.3333, 0.4493], ["N", 0.0, 0.5, 0.4351], ["N", 0.1667, 0.8333, 0.4351], ["N", 0.0, 0.0, 0.4351], ["N", 0.1667, 0.3333, 0.4351], ["N", 0.3333, 0.6667, 0.4351], ["N", 0.3333, 0.1667, 0.4351], ["N", 0.5, 0.5, 0.4351], ["N", 0.6667, 0.8333, 0.4351], ["N", 0.5, 0.0, 0.4351], ["N", 0.6667, 0.3333, 0.4351], ["N", 0.8333, 0.6667, 0.4351], ["N", 0.8333, 0.1667, 0.4351], ["Ga", 0.0, 0.5, 0.3917], ["Ga", 0.1667, 0.8333, 0.3917], ["Ga", 0.0, 0.0, 0.3917], ["Ga", 0.1667, 0.3333, 0.3917], ["Ga", 0.3333, 0.6667, 0.3917], ["Ga", 0.3333, 0.1667, 0.3917], ["Ga", 0.5, 0.5, 0.3917], ["Ga", 0.6667, 0.8333, 0.3917], ["Ga", 0.5, 0.0, 0.3917], ["Ga", 0.6667, 0.3333, 0.3917], ["Ga", 0.8333, 0.6667, 0.3917], ["Ga", 0.8333, 0.1667, 0.3917], ["N", 0.1667, 0.6667, 0.3775], ["N", 0.3333, 1.0, 0.3775], ["N", 0.1667, 0.1667, 0.3775], ["N", 0.3333, 0.5, 0.3775], ["N", 0.5, 0.8333, 0.3775], ["N", 0.5, 0.3333, 0.3775], ["N", 0.6667, 0.6667, 0.3775], ["N", 0.8333, 1.0, 0.3775], ["N", 0.6667, 0.1667, 0.3775], ["N", 0.8333, 0.5, 0.3775], ["N", 0.0, 0.8333, 0.3775], ["N", 1.0, 0.3333, 0.3775], ["H", 0.3333, 1.0, 0.3549], ["H", 0.1667, 0.1667, 0.3549], ["H", 0.3333, 0.5, 0.3549], ["H", 0.5, 0.8333, 0.3549], ["H", 0.6667, 0.6667, 0.3549], ["H", 0.6667, 0.1667, 0.3549], ["H", 0.8333, 0.5, 0.3549], ["H", 0.0, 0.8333, 0.3549], ["H", 1.0, 0.3333, 0.3549], ["Ga", 0.0077, 0.5138, 0.9997], ["Ga", 0.173, 0.8457, 0.9996], ["Ga", 0.9994, 0.9999, 0.0009], ["Ga", 0.1686, 0.3388, 0.0095], ["Ga", 0.3355, 0.6726, 0.0005], ["Ga", 0.3356, 0.1751, 0.0], ["Ga", 0.5055, 0.5003, 0.9999], ["Ga", 0.6698, 0.8361, 0.9993], ["Ga", 0.504, 0.0061, 0.9971], ["Ga", 0.6761, 0.3348, 0.9987], ["Ga", 0.8324, 0.6634, 0.9999], ["Ga", 0.8364, 0.1682, 0.998], ["N", 0.1735, 0.6777, 0.0149], ["N", 0.3409, 0.0108, 0.014], ["N", 0.1658, 0.169, 0.0153], ["N", 0.3386, 0.5049, 0.0145], ["N", 0.5041, 0.8393, 0.0133], ["N", 0.507, 0.3359, 0.0139], ["N", 0.6679, 0.6697, 0.0144], ["N", 0.8346, 0.0027, 0.0142], ["N", 0.6713, 0.1673, 0.0136], ["N", 0.8377, 0.5021, 0.0148], ["N", 0.0005, 0.8339, 0.014], ["N", 0.0008, 0.3393, 0.0139], ["Ga", 0.1674, 0.6685, 0.0575], ["Ga", 0.3352, 0.0012, 0.057], ["Ga", 0.1666, 0.1645, 0.0588], ["Ga", 0.3369, 0.5034, 0.0585], ["Ga", 0.5014, 0.8356, 0.0567], ["Ga", 0.5018, 0.3335, 0.057], ["Ga", 0.6675, 0.6678, 0.0573], ["Ga", 0.8328, 0.0002, 0.0572], ["Ga", 0.6665, 0.1663, 0.0566], ["Ga", 0.8333, 0.5001, 0.0574], ["Ga", 0.9999, 0.8323, 0.0572], ["Ga", 0.9967, 0.3337, 0.058], ["N", 0.0, 0.5, 0.0718], ["N", 0.1667, 0.8333, 0.0718], ["N", 0.0, 0.0, 0.0718], ["N", 0.1667, 0.3333, 0.0718], ["N", 0.3333, 0.6667, 0.0718], ["N", 0.3333, 0.1667, 0.0718], ["N", 0.5, 0.5, 0.0718], ["N", 0.6667, 0.8333, 0.0718], ["N", 0.5, 0.0, 0.0718], ["N", 0.6667, 0.3333, 0.0718], ["N", 0.8333, 0.6667, 0.0718], ["N", 0.8333, 0.1667, 0.0718], ["Ga", 0.0, 0.5, 0.1152], ["Ga", 0.1667, 0.8333, 0.1152], ["Ga", 0.0, 0.0, 0.1152], ["Ga", 0.1667, 0.3333, 0.1152], ["Ga", 0.3333, 0.6667, 0.1152], ["Ga", 0.3333, 0.1667, 0.1152], ["Ga", 0.5, 0.5, 0.1152], ["Ga", 0.6667, 0.8333, 0.1152], ["Ga", 0.5, 0.0, 0.1152], ["Ga", 0.6667, 0.3333, 0.1152], ["Ga", 0.8333, 0.6667, 0.1152], ["Ga", 0.8333, 0.1667, 0.1152], ["N", 0.1667, 0.6667, 0.1294], ["N", 0.3333, 1.0, 0.1294], ["N", 0.1667, 0.1667, 0.1294], ["N", 0.3333, 0.5, 0.1294], ["N", 0.5, 0.8333, 0.1294], ["N", 0.5, 0.3333, 0.1294], ["N", 0.6667, 0.6667, 0.1294], ["N", 0.8333, 1.0, 0.1294], ["N", 0.6667, 0.1667, 0.1294], ["N", 0.8333, 0.5, 0.1294], ["N", 0.0, 0.8333, 0.1294], ["N", 1.0, 0.3333, 0.1294], ["Ga", 0.1667, 0.6667, 0.1727], ["Ga", 0.3333, 1.0, 0.1727], ["Ga", 0.1667, 0.1667, 0.1727], ["Ga", 0.3333, 0.5, 0.1727], ["Ga", 0.5, 0.8333, 0.1727], ["Ga", 0.5, 0.3333, 0.1727], ["Ga", 0.6667, 0.6667, 0.1727], ["Ga", 0.8333, 1.0, 0.1727], ["Ga", 0.6667, 0.1667, 0.1727], ["Ga", 0.8333, 0.5, 0.1727], ["Ga", 0.0, 0.8333, 0.1727], ["Ga", 1.0, 0.3333, 0.1727], ["N", 0.0, 0.5, 0.1869], ["N", 0.1667, 0.8333, 0.1869], ["N", 0.0, 0.0, 0.1869], ["N", 0.1667, 0.3333, 0.1869], ["N", 0.3333, 0.6667, 0.1869], ["N", 0.3333, 0.1667, 0.1869], ["N", 0.5, 0.5, 0.1869], ["N", 0.6667, 0.8333, 0.1869], ["N", 0.5, 0.0, 0.1869], ["N", 0.6667, 0.3333, 0.1869], ["N", 0.8333, 0.6667, 0.1869], ["N", 0.8333, 0.1667, 0.1869], ["Ga", 0.0, 0.5, 0.2303], ["Ga", 0.1667, 0.8333, 0.2303], ["Ga", 0.0, 0.0, 0.2303], ["Ga", 0.1667, 0.3333, 0.2303], ["Ga", 0.3333, 0.6667, 0.2303], ["Ga", 0.3333, 0.1667, 0.2303], ["Ga", 0.5, 0.5, 0.2303], ["Ga", 0.6667, 0.8333, 0.2303], ["Ga", 0.5, 0.0, 0.2303], ["Ga", 0.6667, 0.3333, 0.2303], ["Ga", 0.8333, 0.6667, 0.2303], ["Ga", 0.8333, 0.1667, 0.2303], ["N", 0.1667, 0.6667, 0.2445], ["N", 0.3333, 1.0, 0.2445], ["N", 0.1667, 0.1667, 0.2445], ["N", 0.3333, 0.5, 0.2445], ["N", 0.5, 0.8333, 0.2445], ["N", 0.5, 0.3333, 0.2445], ["N", 0.6667, 0.6667, 0.2445], ["N", 0.8333, 1.0, 0.2445], ["N", 0.6667, 0.1667, 0.2445], ["N", 0.8333, 0.5, 0.2445], ["N", 0.0, 0.8333, 0.2445], ["N", 1.0, 0.3333, 0.2445], ["H", 0.3333, 1.0, 0.2671], ["H", 0.1667, 0.1667, 0.2671], ["H", 0.3333, 0.5, 0.2671], ["H", 0.5, 0.8333, 0.2671], ["H", 0.6667, 0.6667, 0.2671], ["H", 0.6667, 0.1667, 0.2671], ["H", 0.8333, 0.5, 0.2671], ["H", 0.0, 0.8333, 0.2671], ["H", 1.0, 0.3333, 0.2671], ["O", 0.856, 0.174, 0.9575], ["Y", 0.2382, 0.4473, 0.6864], ["O", 0.6748, 0.8337, 0.9575], ["O", 0.0382, 0.54, 0.9601], ["O", 0.8543, 0.4464, 0.8425], ["O", 0.7895, 0.1234, 0.7711], ["O", 0.3397, 0.6705, 0.9598], ["Tm", 0.3399, 0.7822, 0.8031], ["Tm", 0.171, 0.9552, 0.8719], ["O", 0.6771, 0.3397, 0.6629], ["Tm", 0.8579, 0.8219, 0.8679], ["Y", 0.0041, 0.6955, 0.6895], ["Tm", 0.4919, 0.7003, 0.7476], ["O", 0.2881, 0.906, 0.9011], ["O", 0.158, 0.2975, 0.7778], ["O", 0.946, 0.9875, 0.7787], ["O", 0.6777, 0.671, 0.9025], ["O", 0.79, 0.6034, 0.7897], ["O", 0.3157, 0.1464, 0.6642], ["O", 0.8126, 0.6604, 0.6655], ["O", 0.8055, 0.4625, 0.9028], ["Tm", 0.0885, 0.5621, 0.7479], ["O", 0.1686, 0.6176, 0.8369], ["Tm", 0.6932, 0.4609, 0.7523], ["O", 0.8448, 0.9689, 0.9011], ["O", 0.269, 0.1257, 0.7743], ["O", 0.5349, 0.3722, 0.7177], ["Y", 0.1256, 0.1282, 0.8104], ["Tm", 0.505, 0.1947, 0.6899], ["O", 0.0022, 0.014, 0.8503], ["Tm", 0.698, 0.9943, 0.6881], ["O", 0.9995, 0.0041, 0.9603], ["Y", 0.8547, 0.3462, 0.69], ["O", 0.9858, 0.7937, 0.9009], ["O", 0.6413, 0.2657, 0.7732], ["O", 0.394, 0.0264, 0.7211], ["O", 0.8583, 0.147, 0.8302], ["Tm", 0.4942, 0.6543, 0.9361], ["Y", 0.765, 0.9607, 0.805], ["Tm", 0.2024, 0.4841, 0.8762], ["Tm", 0.6722, 0.2948, 0.8705], ["O", 0.515, 0.0088, 0.6632], ["O", 0.6558, 0.804, 0.6654], ["O", 0.157, 0.3129, 0.8461], ["O", 0.0046, 0.5206, 0.6627], ["O", 0.5078, 0.8101, 0.9035], ["O", 0.4971, 0.4107, 0.7811], ["Y", 0.5972, 0.5572, 0.8153], ["Tm", 0.5803, 0.0536, 0.7523], ["O", 0.2922, 0.6161, 0.7727], ["O", 0.2129, 0.1242, 0.9021], ["Tm", 0.37, 0.0746, 0.9324], ["O", 0.7045, 0.3404, 0.9587], ["O", 0.3158, 0.6552, 0.6643], ["O", 0.142, 0.7499, 0.7804], ["Tm", 0.6532, 0.465, 0.9323], ["Y", 0.9073, 0.3661, 0.9308], ["Tm", 0.3437, 0.3233, 0.7469], ["Tm", 0.5338, 0.6929, 0.871], ["O", 0.5261, 0.8667, 0.7203], ["O", 0.8801, 0.0196, 0.7144], ["O", 0.7698, 0.1877, 0.8951], ["O", 0.511, 0.0184, 0.9558], ["Tm", 0.4596, 0.1914, 0.8045], ["O", 0.4033, 0.9825, 0.7841], ["O", 0.0443, 0.3849, 0.7193], ["Tm", 0.6115, 0.5895, 0.6889], ["O", 0.3074, 0.1939, 0.9605], ["O", 0.443, 0.4741, 0.6616], ["O", 0.0048, 0.7682, 0.8445], ["O", 0.8333, 0.1705, 0.6619], ["O", 0.1718, 0.2213, 0.7179], ["Tm", 0.8619, 0.8244, 0.935], ["O", 0.1781, 0.8431, 0.6625], ["O", 0.3875, 0.5172, 0.7217], ["O", 0.8857, 0.5282, 0.7253], ["Tm", 0.35, 0.84, 0.689], ["O", 0.5059, 0.2698, 0.9031], ["Tm", 0.7965, 0.2742, 0.8061], ["O", 0.3996, 0.5817, 0.8331], ["Tm", 0.987, 0.1991, 0.7457], ["O", 0.2939, 0.129, 0.84], ["O", 0.5558, 0.8453, 0.785], ["O", 0.5037, 0.4946, 0.9595], ["Tm", 0.8773, 0.8611, 0.7404], ["O", 0.0543, 0.8965, 0.717], ["Tm", 0.9408, 0.1542, 0.873], ["Tm", 0.2282, 0.9334, 0.7514], ["O", 0.5499, 0.3945, 0.8459], ["O", 0.6824, 0.1682, 0.7124], ["Tm", 0.3679, 0.303, 0.8736], ["O", 0.6049, 0.1686, 0.8318], ["O", 0.2005, 0.8815, 0.96], ["O", 0.695, 0.7742, 0.8369], ["O", 0.6774, 0.6798, 0.7346], ["Tm", 0.976, 0.6228, 0.8101], ["Tm", 0.1322, 0.1849, 0.9369], ["Tm", 0.973, 0.6074, 0.8772], ["O", 0.3856, 0.5012, 0.8953], ["Tm", 0.116, 0.0846, 0.6848], ["O", 0.9939, 0.446, 0.7884], ["Tm", 0.1907, 0.4601, 0.8082], ["Tm", 0.2115, 0.7288, 0.9349], ["O", 0.8083, 0.6445, 0.9598], ["Y", 0.677, 0.008, 0.927], ["O", 0.1033, 0.5659, 0.9025], ["O", 0.1862, 0.7366, 0.7199], ["O", 0.0731, 0.3061, 0.9071], ["O", 0.1261, 0.2598, 0.6593]]}, "definitions": "The barrier for holes is the channel's valence edge less the insulator's, and that for electrons is the insulator's conduction edge less the channel's. By our own rule, the glass's valence edge passes over one filled level for every 20 anions, which in oxides usually puts it 0.2 to 0.7 eV under the highest, and with nitrogen can put it further. Its conduction edge passes over up to as many empty levels that are spread over fewer than ten atoms.", "run_times": ["r²SCAN and HSE06 on the channel's crystal in our DFT code (4 atoms): 11 s on 16 vCPUs (Intel Xeon).", "melt, quench and vibrations of the glass with PET-MAD, 6 runs (100 atoms): 1,908 to 2,593 s each on 4 vCPUs (AMD EPYC).", "r²SCAN relaxation of the glass in our DFT code, 6 runs (100 atoms): 196 to 420 s each on 16 vCPUs (AMD EPYC).", "levels of the glass in our DFT code, once with HSE06 and twice with dielectric-dependent PBE0, 6 runs (100 atoms): 284 to 430 s each on 16 vCPUs (AMD EPYC, Intel Xeon).", "melt and quench of the insulator on the channel with PET-MAD, 10 runs (277 atoms): 688 to 2,051 s each on 16 vCPUs (AMD EPYC, Intel Xeon).", "r²SCAN relaxation of the stack in our DFT code, 10 runs (367 atoms): 406 to 1,724 s each on 16 vCPUs (AMD EPYC, Intel Xeon)."]}